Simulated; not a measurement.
{"material": "WSeS on Mo₀.₇₅W₀.₂₅Te₂", "family": "stacked monolayers of transition-metal dichalcogenides", "design": {"first": "Mo0.75W0.25Te2", "second": "WSeS"}, "what": "The band offsets of one monolayer on another. The barrier for an electron is the second sheet's conduction edge less the first's, and for a hole the first's valence edge less the second's. Where a sheet's two faces are of different elements, the one named last faces the other sheet. A polar sheet's free structure may be given either way up. No sheet's stability was tested. Structures are Cartesian, in Å.", "method": "Each free sheet is relaxed in r²SCAN+rVV10 within its structure type, after a rough relaxation in PBEsol. Its band edges against the vacuum are HSE06's, with r²SCAN's shift by spin–orbit coupling. A slightly strained common cell, relaxed in r²SCAN+rVV10, adds the dipole that joining makes. It stands for a twisted or incommensurate stack, on which the spacing and binding depend. The sheets' mixing of states and screening of each other are left out, as are excitons, and an alloy is one ordered cell. All is in VASP, without spin polarisation.", "check_against_measurements": {"summary": "Five measured barriers for electrons, all between dichalcogenides of Mo, W or Pt, were missed by 0.07 eV on average, and the difference between two that share a sheet by 0.13 eV, against 0.29 for predicting no change. Three are differences of excitons' energies that neglect their binding, so are probably too small (Baranowski 2017, Catanzaro 2023, Zhao 2024), one is converted from a valence offset (Li 2021, with Goryca 2019's gaps), and the only one from tunnelling spectra was missed by 0.26 eV (Zhang 2025). No polar sheet, no sheet of Zr, Hf or Pd, and no gap or binding energy was checked.", "properties": {"barrier for electrons": {"bar": "missed, with only five measured junctions and four independent changes, where it asks for six of each (their error in a change was 0.13 eV, against 0.29 for predicting none)", "least_change_taken_as_resolved": "0.3 eV"}}, "failed": {"barrier for holes": "an error in a change of 1.12 eV, against a bar of 0.35 and 1.07 for predicting no change, mostly through three doubtful measurements among nine"}}, "warnings": ["The telluride alloy is in its prismatic form. Grown crystals with over about 8% of W are distorted semimetals instead (Rhodes et al., arXiv:1610.02480)."], "caution": "Some of these results are doubtful; see the notes after them.", "first": {"name": "Mo0.75W0.25Te2", "formula": "Mo3WTe8", "structure_type": "trigonal prisms, with the metals ordered in a 2×2 cell", "edges_against_the_facing_vacuum_eV": {"r2SCAN": {"valence": -4.986, "conduction": -3.826}, "HSE06": {"valence": -5.167, "conduction": -3.675}, "HSE06_with_spin_orbit_shift": {"valence": -5.002, "conduction": -3.675}}, "edges_in_this_cell's_zone": ["K", "K"], "gap_eV": 1.328, "least_direct_gap_eV": 1.328, "vacuum_rise_from_far_to_facing_side_eV": 0.0, "before_relaxing": {"symbols": ["Te", "Mo", "Te", "Te", "Mo", "Te", "Te", "Mo", "Te", "Te", "W", "Te"], "cell": [[7.1788, 0.0, 0.0], [-3.5894, 6.217023, 0.0], [0.0, 0.0, 17.58497]], "positions": [[0.0, 2.072341, 7.0], [0.0, 0.0, 8.792485], [0.0, 2.072341, 10.58497], [-1.7947, 5.180853, 7.0], [-1.7947, 3.108512, 8.792485], [-1.7947, 5.180853, 10.58497], [3.5894, 2.072341, 7.0], [3.5894, 0.0, 8.792485], [3.5894, 2.072341, 10.58497], [1.7947, 5.180853, 7.0], [1.7947, 3.108512, 8.792485], [1.7947, 5.180853, 10.58497]]}, "relaxed": {"symbols": ["Te", "Mo", "Te", "Te", "Mo", "Te", "Te", "Mo", "Te", "Te", "W", "Te"], "cell": [[7.085791, 0.0, 0.0], [-3.542896, 6.136475, 0.0], [0.0, 0.0, 17.594649]], "positions": [[-0.000804, 2.045028, 7.001864], [-3.540286, 6.134969, 8.797324], [-0.000804, 2.045028, 10.592785], [-1.771448, 5.113729, 7.0], [-1.771448, 3.071251, 8.797324], [-1.771448, 5.113729, 10.594649], [3.543699, 2.045028, 7.001864], [-0.00261, 6.134969, 8.797324], [3.543699, 2.045028, 10.592785], [1.771448, 5.114657, 7.001864], [1.771448, 3.068238, 8.797324], [1.771448, 5.114657, 10.592785]]}}, "second": {"name": "WSeS", "formula": "WSeS", "structure_type": "trigonal prisms, like MoS₂", "edges_against_the_facing_vacuum_eV": {"r2SCAN": {"valence": -5.966, "conduction": -4.127}, "HSE06": {"valence": -6.168, "conduction": -3.981}, "HSE06_with_spin_orbit_shift": {"valence": -5.938, "conduction": -4.034}}, "edges_in_this_cell's_zone": ["K", "K"], "gap_eV": 1.904, "least_direct_gap_eV": 1.904, "vacuum_rise_from_far_to_facing_side_eV": 0.709, "before_relaxing": {"symbols": ["S", "W", "Se"], "cell": [[3.1702, 0.0, 0.0], [-1.5851, 2.745474, 0.0], [0.0, 0.0, 17.387262]], "positions": [[0.0, 1.830316, 7.0], [0.0, 0.0, 8.583144], [0.0, 1.830316, 10.387262]]}, "relaxed": {"symbols": ["S", "W", "Se"], "cell": [[3.237731, 0.0, 0.0], [-1.618866, 2.803957, 0.0], [0.0, 0.0, 17.230382]], "positions": [[-0.0, 1.869305, 7.0], [-0.0, 0.0, 8.529773], [-0.0, 1.869305, 10.230382]]}}, "alignment": "type II, with electrons in WSeS and holes in Mo₀.₇₅W₀.₂₅Te₂, 1.06 eV apart", "barriers_from_first_into_second_eV": {"electron": -0.271, "hole": 0.847}, "stack": {"principal_strains": [[-0.0021, -0.0021], [0.0021, 0.0021]], "spacing_A": 3.649, "rigid_binding_meV_per_A2": 17.47, "rise_of_second_sheet_by_the_dipole_eV": 0.089, "before_relaxing": {"symbols": ["Te", "Mo", "Te", "Te", "Mo", "Te", "Te", "Mo", "Te", "Te", "W", "Te", "Te", "Mo", "Te", "Te", "Mo", "Te", "Te", "Mo", "Te", "Te", "W", "Te", "Te", "Mo", "Te", "Te", "Mo", "Te", "Te", "Mo", "Te", "Te", "W", "Te", "Te", "Mo", "Te", "Te", "Mo", "Te", "Te", "Mo", "Te", "Te", "W", "Te", "S", "W", "Se", "S", "W", "Se", "S", "W", "Se", "S", "W", "Se", "S", "W", "Se", "S", "W", "Se", "S", "W", "Se", "S", "W", "Se", "S", "W", "Se", "S", "W", "Se", "S", "W", "Se", "S", "W", "Se", "S", "W", "Se", "S", "W", "Se", "S", "W", "Se", "S", "W", "Se", "S", "W", "Se", "S", "W", "Se", "S", "W", "Se"], "cell": [[14.142292, 0.0, 0.0], [-7.071145, 12.247585, 0.0], [0.0, 0.0, 24.317031]], "positions": [[-0.000802, 2.040801, 7.001864], [-3.532968, 6.122289, 8.797324], [-0.000802, 2.040801, 10.592785], [-1.767786, 5.10316, 7.0], [-1.767786, 3.064903, 8.797324], [-1.767786, 5.10316, 10.594649], [3.536375, 2.040801, 7.001864], [-0.002604, 6.122289, 8.797324], [3.536375, 2.040801, 10.592785], [1.767787, 5.104086, 7.001864], [1.767787, 3.061897, 8.797324], [1.767787, 5.104086, 10.592785], [-3.536375, 8.164594, 7.001864], [-7.068541, 12.246082, 8.797324], [-3.536375, 8.164594, 10.592785], [-5.303359, 11.226952, 7.0], [-5.303359, 9.188696, 8.797324], [-5.303359, 11.226952, 10.594649], [0.000802, 8.164594, 7.001864], [-3.538177, 12.246082, 8.797324], [0.000802, 8.164594, 10.592785], [-1.767785, 11.227879, 7.001864], [-1.767786, 9.185689, 8.797324], [-1.767785, 11.227879, 10.592785], [7.070344, 2.040801, 7.001864], [3.538178, 6.122289, 8.797324], [7.070344, 2.040801, 10.592785], [5.30336, 5.10316, 7.0], [5.303359, 3.064903, 8.797324], [5.30336, 5.10316, 10.594649], [10.607521, 2.040801, 7.001864], [7.068542, 6.122289, 8.797324], [10.607521, 2.040801, 10.592785], [8.838933, 5.104086, 7.001864], [8.838933, 3.061897, 8.797324], [8.838933, 5.104086, 10.592785], [3.534771, 8.164594, 7.001864], [0.002605, 12.246082, 8.797324], [3.534771, 8.164594, 10.592785], [1.767787, 11.226952, 7.0], [1.767787, 9.188696, 8.797324], [1.767787, 11.226952, 10.594649], [7.071948, 8.164594, 7.001864], [3.532969, 12.246082, 8.797324], [7.071948, 8.164594, 10.592785], [5.30336, 11.227879, 7.001864], [5.30336, 9.185689, 8.797324], [5.30336, 11.227879, 10.592785], [9.614139, 1.24435, 14.086649], [11.474967, 1.459219, 15.616422], [9.614139, 1.24435, 17.317031], [9.241973, 4.467398, 14.086649], [11.102802, 4.682268, 15.616422], [9.241973, 4.467398, 17.317031], [6.636814, 2.533569, 14.086649], [8.497643, 2.748439, 15.616422], [6.636814, 2.533569, 17.317031], [4.031655, 0.59974, 14.086649], [5.892484, 0.81461, 15.616422], [4.031655, 0.59974, 17.317031], [6.264649, 5.756618, 14.086649], [8.125477, 5.971487, 15.616422], [6.264649, 5.756618, 17.317031], [3.65949, 3.822789, 14.086649], [5.520318, 4.037658, 15.616422], [3.65949, 3.822789, 17.317031], [1.054331, 1.88896, 14.086649], [2.915159, 2.103829, 15.616422], [1.054331, 1.88896, 17.317031], [5.520318, 12.202715, 14.086649], [0.31, 0.17, 15.616422], [5.520318, 12.202715, 17.317031], [5.892483, 8.979666, 14.086649], [7.753312, 9.194536, 15.616422], [5.892483, 8.979666, 17.317031], [3.287324, 7.045837, 14.086649], [5.148153, 7.260707, 15.616422], [3.287324, 7.045837, 17.317031], [0.682165, 5.112008, 14.086649], [2.542994, 5.326878, 15.616422], [0.682165, 5.112008, 17.317031], [12.219298, 3.178179, 14.086649], [-0.062165, 3.393049, 15.616422], [12.219298, 3.178179, 17.317031], [2.915159, 10.268886, 14.086649], [4.775987, 10.483756, 15.616422], [2.915159, 10.268886, 17.317031], [0.31, 8.335057, 14.086649], [2.170828, 8.549926, 15.616422], [0.31, 8.335057, 17.317031], [-2.295159, 6.401228, 14.086649], [-0.434331, 6.616097, 15.616422], [-2.295159, 6.401228, 17.317031], [-0.062166, 11.558105, 14.086649], [1.798663, 11.772975, 15.616422], [-0.062166, 11.558105, 17.317031], [-2.667325, 9.624276, 14.086649], [-0.806496, 9.839146, 15.616422], [-2.667325, 9.624276, 17.317031], [8.869808, 7.690447, 14.086649], [-3.411655, 7.905317, 15.616422], [8.869808, 7.690447, 17.317031], [-5.644649, 10.913496, 14.086649], [-3.783821, 11.128365, 15.616422], [-5.644649, 10.913496, 17.317031]]}, "relaxed": {"symbols": ["Te", "Mo", "Te", "Te", "Mo", "Te", "Te", "Mo", "Te", "Te", "W", "Te", "Te", "Mo", "Te", "Te", "Mo", "Te", "Te", "Mo", "Te", "Te", "W", "Te", "Te", "Mo", "Te", "Te", "Mo", "Te", "Te", "Mo", "Te", "Te", "W", "Te", "Te", "Mo", "Te", "Te", "Mo", "Te", "Te", "Mo", "Te", "Te", "W", "Te", "S", "W", "Se", "S", "W", "Se", "S", "W", "Se", "S", "W", "Se", "S", "W", "Se", "S", "W", "Se", "S", "W", "Se", "S", "W", "Se", "S", "W", "Se", "S", "W", "Se", "S", "W", "Se", "S", "W", "Se", "S", "W", "Se", "S", "W", "Se", "S", "W", "Se", "S", "W", "Se", "S", "W", "Se", "S", "W", "Se", "S", "W", "Se"], "cell": [[14.142292, 0.0, 0.0], [-7.071145, 12.247585, 0.0], [0.0, 0.0, 24.475937]], "positions": [[-0.001229, 2.040453, 7.002154], [-3.532436, 6.122587, 8.800061], [-0.005335, 2.041838, 10.598799], [-1.767792, 5.103414, 7.000141], [-1.768, 3.065397, 8.798477], [-1.766933, 5.10063, 10.602759], [3.536849, 2.04071, 7.002267], [-0.002645, 6.121208, 8.799454], [3.535983, 2.040693, 10.601305], [1.767815, 5.104754, 7.002196], [1.767746, 3.061966, 8.800458], [1.771211, 5.10506, 10.599169], [-3.536976, 8.16434, 7.00229], [-7.068962, 12.246168, 8.799646], [-3.536232, 8.163854, 10.601909], [-5.303437, 11.227038, 7.0], [-5.302942, 9.188378, 8.800001], [-5.300569, 11.229279, 10.596078], [0.001363, 8.164323, 7.002005], [-3.537511, 12.246817, 8.799027], [-0.001101, 8.163378, 10.593617], [-1.767836, 11.228531, 7.002194], [-1.768853, 9.186089, 8.79968], [-1.768092, 11.229006, 10.601609], [7.069877, 2.040684, 7.002066], [3.538616, 6.122618, 8.799454], [7.072097, 2.037358, 10.595611], [5.303297, 5.103099, 7.000129], [5.302922, 3.064854, 8.799931], [5.301298, 5.102173, 10.601522], [10.607875, 2.040489, 7.002202], [7.067491, 6.122545, 8.7992], [10.610728, 2.04269, 10.600142], [8.838913, 5.104793, 7.002107], [8.839617, 3.062168, 8.799908], [8.836557, 5.107931, 10.596399], [3.534069, 8.164451, 7.002163], [0.002833, 12.245196, 8.798981], [3.535695, 8.167093, 10.599412], [1.767901, 11.227018, 7.000196], [1.767965, 9.189833, 8.799776], [1.766261, 11.228543, 10.603348], [7.072652, 8.164378, 7.00221], [3.532532, 12.246043, 8.800443], [7.07259, 8.163403, 10.600752], [5.303333, 11.228673, 7.002179], [5.303718, 9.185277, 8.799203], [5.302558, 11.224221, 10.598495], [9.61122, 1.241101, 14.247317], [11.474891, 1.459258, 15.775916], [9.614427, 1.244304, 17.474843], [9.24377, 4.464206, 14.252196], [11.104067, 4.682428, 15.775877], [9.242243, 4.467502, 17.475012], [6.634134, 2.537649, 14.253423], [8.498603, 2.747056, 15.776901], [6.637035, 2.533183, 17.475417], [4.030793, 0.59785, 14.245596], [5.891909, 0.814825, 15.775395], [4.031654, 0.599713, 17.474299], [6.266393, 5.756824, 14.248026], [8.126504, 5.971421, 15.776168], [6.264768, 5.756784, 17.474869], [3.659548, 3.822444, 14.244988], [5.52008, 4.039015, 15.776768], [3.659544, 3.822903, 17.47444], [1.058752, 1.888893, 14.249211], [2.916328, 2.103661, 15.776228], [1.054047, 1.889187, 17.474707], [5.520332, 12.206232, 14.249704], [0.310477, 0.170528, 15.776681], [5.520942, 12.202534, 17.475378], [5.889999, 8.981431, 14.245823], [7.751837, 9.194271, 15.776423], [5.891913, 8.979347, 17.474417], [3.286928, 7.041449, 14.248088], [5.147353, 7.260269, 15.775423], [3.286854, 7.045857, 17.475238], [0.67868, 5.112392, 14.248785], [2.542082, 5.325884, 15.776107], [0.682086, 5.112154, 17.47496], [12.220221, 3.177906, 14.243816], [-0.062795, 3.393423, 15.775666], [12.218919, 3.178085, 17.474371], [2.91674, 10.268628, 14.245918], [4.77589, 10.485234, 15.776079], [2.91525, 10.268654, 17.474886], [0.312569, 8.336096, 14.255512], [2.172645, 8.549171, 15.776701], [0.310132, 8.335408, 17.475879], [-2.296888, 6.40278, 14.246638], [-0.435255, 6.616752, 15.776849], [-2.295032, 6.401357, 17.474907], [-0.061042, 11.558395, 14.244928], [1.797825, 11.771711, 15.776058], [-0.062318, 11.558457, 17.474527], [-2.667461, 9.624212, 14.245153], [-0.806016, 9.83987, 15.776067], [-2.666899, 9.624285, 17.474536], [8.870998, 7.690286, 14.245367], [-3.412425, 7.905875, 15.776218], [8.869528, 7.690509, 17.474368], [-5.645246, 10.910136, 14.255177], [-3.783322, 11.127328, 15.77604], [-5.644695, 10.913673, 17.475937]]}}, "notes_on_the_results": {"warnings": ["One barrier is too near zero for this method to settle the type of alignment."]}, "run_times": ["r²SCAN+rVV10 relaxation of a free sheet in VASP, on 5×5 k-points (12 atoms): 1,678 s on 16 vCPUs (AMD EPYC).", "r²SCAN and HSE06 bands of a free sheet in VASP, on 6×6 k-points (12 atoms): 240 s on 60 vCPUs (AMD EPYC).", "r²SCAN bands of a free sheet with spin–orbit coupling in VASP, on 6×6 k-points (12 atoms): 184 s on 60 vCPUs (Intel Xeon).", "r²SCAN+rVV10 relaxation of a free sheet in VASP, on 10×10 k-points (3 atoms): 328 s on 16 vCPUs (Intel Xeon).", "r²SCAN and HSE06 bands of a free sheet in VASP, on 18×18 k-points (3 atoms): 591 s on 16 vCPUs (AMD EPYC).", "r²SCAN bands of a free sheet with spin–orbit coupling in VASP, on 36×36 k-points (3 atoms): 524 s on 16 vCPUs (AMD EPYC).", "r²SCAN+rVV10 search for the stack's spacing in VASP, on 2×2 k-points (105 atoms): 3,544 s on 60 vCPUs (Intel Xeon).", "r²SCAN+rVV10 relaxation of the stack in VASP, on 2×2 k-points (105 atoms): 1,460 s on 60 vCPUs (Intel Xeon).", "r²SCAN+rVV10 energy and dipole of the stack in VASP, on 2×2 k-points (105 atoms): 1,159 s on 60 vCPUs (Intel Xeon).", "r²SCAN+rVV10 energy and dipole of the stack's lower sheet in VASP, on 2×2 k-points (48 atoms): 1,318 s on 60 vCPUs (Intel Xeon).", "r²SCAN+rVV10 energy and dipole of the stack's upper sheet in VASP, on 2×2 k-points (57 atoms): 1,494 s on 60 vCPUs (AMD EPYC)."]}